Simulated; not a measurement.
{"conductor": "ZrN (rock salt)", "boundary": "Σ3 (111)[1-10] symmetric tilt boundary", "disorientation_deg": 60.0, "series": ["The resistance of grain boundaries in ZrN (rock salt): symmetric tilt about [1-10]", "The resistance of grain boundaries in ZrN (rock salt): symmetric tilt about [11-2]", "The resistance of grain boundaries in ZrN (rock salt): twist on (111)", "The resistance of grain boundaries in ZrN (rock salt): the misorientation of the (111) twin, on other planes through [1-10]", "The resistance of the Σ3 (111)[1-10] symmetric tilt boundary in cubic conductors"], "method": "Landauer transmission at zero bias between two semi-infinite perfect crystals, from plane-wave PAW DFT in our DFT code, in r²SCAN, PBEsol and LAK (the meta-GGA of Lebeda, Aschebrock and Kümmel), all on one structure. The junction's potential comes from a slab of 37 atoms, with about 15 Å or more of each crystal, k-points that span 57 Å or more, Fermi–Dirac occupations at 300 K and no search for lower electronic states. Each crystal's potential comes from a bulk run of its own. The plane waves fade out smoothly around 510 eV in r²SCAN, 480 eV in PBEsol and 570 eV in LAK. The conductance per area, G, is averaged over the electrons' energies at 300 K, with the atoms at rest, and is summed over 578 inequivalent k-points in r²SCAN, which the program refined. With G₁ and G₂ the perfect crystals' ballistic conductances, the specific resistance is 1/G − (1/G₁ + 1/G₂)/2, a formula that takes the arriving electrons' directions to be randomised. 1 fΩ m² is 10⁻¹⁵ Ω m². In r²SCAN, PBEsol and LAK we left out the program's second self-consistent run, at 300 K and on refined k-points.", "structure_found_by": "The clean boundary is flat, ordered and at 0 K. 1,482 trials on interatomic potentials, ranked by the learned potential PET-MAD, proposed its forms, at the crystal's own composition. r²SCAN relaxed the best in a periodic bicrystal, whose boundaries are about 13 Å apart, and this is the lowest that ended soundly, or the simplest that ties with it. It was then set between two perfect crystals at r²SCAN's lattice, which were held at the offset of that bicrystal's grains, and r²SCAN relaxed the 20 Å between them again, in a slab with about 7 Å or more of each.", "tests": "On 15 ordered grain boundaries in 11 conductors, 25 Å of each crystal in the slab changed the resistance by at most 0.5%. Relaxing a region about 10 Å thicker around each of those boundaries changed its resistance by at most 2%. As a second code, SIESTA with TBtrans repeated 200 of our smaller ordered boundaries in PBEsol, on the same structures and by the same formula. Of those, 95 had a guest, and 183 were drawn at random. It gave no result on 2 more. Our DFT code's whole resistance differed from SIESTA's by a median 1.3%, and by at most 20%.", "lab_check": "We found no usable measurement of the resistance of a boundary or fault in such a compound. On elemental metals' clean boundaries this method missed its lab check, as in earlier studies, since real polycrystals resisted up to several times as much.", "doubts": ["Some of these results are doubtful; see the notes after them."], "results": {"r²SCAN": {"specific_resistance_fOhm_m2": 0.688, "conductance_per_fOhm_m2": 0.6472, "perfect_crystal's_ballistic_conductance_per_fOhm_m2": 1.17, "percent_of_channels_reflected": 44.5, "program's_estimate_of_the_k_sum's_error_in_the_conductance_percent": 0.3}, "PBEsol": {"specific_resistance_fOhm_m2": 0.597, "conductance_per_fOhm_m2": 0.6893, "perfect_crystal's_ballistic_conductance_per_fOhm_m2": 1.17, "percent_of_channels_reflected": 41.1, "program's_estimate_of_the_k_sum's_error_in_the_conductance_percent": 0.3}, "LAK": {"specific_resistance_fOhm_m2": 0.737, "conductance_per_fOhm_m2": 0.6267, "perfect_crystal's_ballistic_conductance_per_fOhm_m2": 1.16, "percent_of_channels_reflected": 46.2, "program's_estimate_of_the_k_sum's_error_in_the_conductance_percent": 0.4}}, "range_across_methods_as_percent_of_their_mean": 20.8, "resistivity_that_one_such_boundary_across_a_line_every_10_nm_would_add_uOhm_cm": {"r²SCAN": 6.88, "PBEsol": 5.97, "LAK": 7.37}, "copper_calculated_likewise": {"boundary": "Σ5 (210)[001] symmetric tilt boundary", "specific_resistance_fOhm_m2": {"r²SCAN": 0.142, "PBEsol": 0.14, "LAK": 0.146}, "this_boundary's_over_that": {"r²SCAN": 4.8, "PBEsol": 4.3, "LAK": 5.0}}, "the_boundary": {"about": "In r²SCAN, for the clean boundary in the periodic bicrystal. A bond joins unlike atoms within 2.87 Å. An atom is disturbed if its neighbours lie, as a root mean square, over a tenth of the shortest bond from their places in either grain. So small an energy is sensitive to the k-points. ", "lattice_constants_A": [4.586, 4.586, 4.586], "energy_J_m2": 0.054, "excess_volume_A3_per_A2": 0.08, "repeat's_area_A2": 9.1, "the_boundary's_plane_is": "a mirror", "disturbed_atoms_per_nm2": 32.9, "net_bonds_missing_per_nm2": 0.0, "shortest_distances_A": {"bicrystal": {"N–N": 2.81, "N–Zr": 2.27, "Zr–Zr": 3.21}, "bulk": {"N–N": 3.24, "N–Zr": 2.29, "Zr–Zr": 3.24}}}, "its_electrons": {"method": "r²SCAN", "percent_reflected_at_0.15_eV_below_the_Fermi_level_at_it_and_0.15_eV_above": [43, 45, 45], "least_and_most_Bader_charge_e": {"between_the_crystals": {"N": [-1.98, -1.92], "Zr": [1.74, 2.06]}, "in_the_lower_crystal": {"Zr": 1.98, "N": -1.98}}}, "structure": {"repeat_in_the_plane_A": [[3.2427, 0.0, 0.0], [1.6214, 2.8083, 0.0]], "lower_crystal": {"fills_the_heights_below_A": 3.348, "vectors_A": [[1.6214, -2.8083, 0.0], [3.2427, 0.0, 0.0], [1.6214, -0.9361, 2.6477]], "atoms_A": [["Zr", 2.432, 1.404, 2.686], ["N", 2.432, 1.404, 6.658]]}, "atoms_between_A": [["N", 4.053, 2.34, 3.997], ["Zr", 0.811, 0.468, 5.315], ["N", 2.432, 1.404, 6.643], ["Zr", 4.053, 2.34, 7.968], ["N", 0.811, 0.468, 9.321], ["Zr", 2.432, 1.404, 10.627], ["N", 4.053, 2.34, 11.909], ["Zr", 0.811, 0.468, 13.316], ["N", 4.053, 2.34, 14.722], ["Zr", 2.432, 1.404, 16.004], ["N", 0.811, 0.468, 17.31], ["Zr", 4.053, 2.34, 18.663], ["N", 2.432, 1.404, 19.988], ["Zr", 0.811, 0.468, 21.316], ["N", 4.053, 2.34, 22.634]], "upper_crystal": {"fills_the_heights_above_A": 23.283, "vectors_A": [[-1.6214, 2.8083, 0.0], [-3.2427, 0.0, 0.0], [-1.6214, 0.9361, 2.6477]], "atoms_A": [["Zr", 2.432, 1.404, 16.002], ["N", 2.432, 1.404, 19.973]]}}, "notes_on_the_results": {"doubts": ["In the transmission's longer slab r²SCAN leaves a force of 0.26 eV/Å on a relaxed atom."]}, "run_times": ["r²SCAN relaxation between two leads, in our DFT code (25 atoms): 49 s on 16 vCPUs (Intel Xeon).", "r²SCAN transmission in our DFT code (37 atoms): 294 s on 16 vCPUs (AMD EPYC 9755).", "PBEsol transmission in our DFT code (37 atoms): 143 s on 16 vCPUs (Intel Xeon 6975P-C).", "LAK transmission in our DFT code (37 atoms): 111 s on 16 vCPUs (AMD EPYC)."]}